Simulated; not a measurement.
{"material": "CrB₂ on GaP(001)", "family": "semiconductors under one contact", "design": {"semiconductor": "GaP", "face": "(001)", "contact": "CrB2"}, "method": "Our DFT code. The contact is strained by up to 7% to fit the semiconductor's face, in up to eight orientations. For each, the learned potential PET-MAD searches where the two crystals end and how their outer atoms lie. Cells are ranked by its interface energy plus its energy for straining 1 nm of the contact. The lowest four, of those within 0.4 J/m² of the lowest, are relaxed in r²SCAN with PAW at 480 eV. Each alternates semiconductor and contact, with no vacuum and two interfaces, which are searched separately. Unless the face is polar, its barrier is the mean of the two. The electrostatic potential in the semiconductor's middle places the bulk's HSE06 band edges against r²SCAN's Fermi level, and the result is the mean over the cells. A cell's k-mesh is shifted to leave out the zone's centre and its other high-symmetry points, so that r²SCAN's narrow gap holds the Fermi level back less. VASP supplied the edges' small steps from the k-mesh to the true extrema, and the valence edge's rise by spin–orbit coupling.", "check_against_measurements": {"summary": "The calculated electron barriers were compared with 84 published values, for cleanly laid metals and a few silicides on 16 semiconductors, and their difference between two semiconductors under one contact was 0.42 eV off (root mean square), or 0.38 eV without two partly finished cases. Diamond, SiC, GaN and ZnO were then set aside, as their barriers had been 0.6 to 1.2 eV off in separate checks of changing the contact, and on the other eleven it was 0.30 eV off, against 0.58 eV for predicting none, with barriers that were 0.16 eV too low on average, and nearly 0.4 eV on ZnS, ZnTe and CdTe. The difference between two contacts on one III–V crystal was worse than predicting none, and so was that between two nitrides or other such compounds on Si or Ge. On Ge, counting a later comparison, six of the seven contacts that were calculated under 0.35 eV measure 0.49 to 0.60. The ordered alloys, InAs, GaSb, AlSb, AlP, BP, BAs, BeTe, CdSe, the polar faces of CdS, compound contacts on any of these but Si and Ge, hole barriers, interface energies and the effect of changing the face are unchecked.", "properties": {"electron barrier": {"bar": "missed, with an error in a change of 0.42 eV, against a bar of 0.40 and 1.50 for predicting no change, once two partly finished cases are counted", "least_change_taken_as_resolved": "0.45 eV"}}, "failed": {"a barrier's change between two contacts on one III–V crystal": "an error in a change of 0.22 eV, against a bar of 0.40 and 0.17 for predicting no change", "a barrier's change between two nitrides or other such compounds on Si or Ge": "an error in a change of 0.36 eV, against a bar of 0.40 and 0.26 for predicting no change"}}, "no_result": "4 of its 4 cells gave no result, as their electrons didn't reach self-consistency, their distances or energies were impossible, or their runs were lost.", "run_times": ["structure search with the learned potential PET-MAD, 7 runs (169 to 269 atoms): 1,224 to 2,188 s each on 16 vCPUs (AMD EPYC)."]}